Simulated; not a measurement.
{"formula": "OsSbTe", "space_group": "P2_1/c", "property": "Mössbauer parameters", "of": {"nucleus": "121Sb"}, "method": {"name": "r²SCAN", "program": "dft", "known_error": "In our tests its isomer shifts missed 16 measured ones by 0.5 mm/s on average, and its quadrupole couplings missed 83 measured ones of various elements, three of them Sb's, by 10% in the median."}, "notes": ["The parameters are for atoms at rest. Velocities are for the γ ray of 37.13 keV. The coupling is eQVzz, for the ground level's tabulated quadrupole moment Q of −543 mb (Stone, IAEA, INDC(NDS)-0833, 2021).", "The isomer shift is against InSb, from the density at the nucleus by a straight line that is fitted to the measured shifts of 16 sites. In our tests that line put InSb itself at +0.47 mm/s, and not at zero. How well it ranks similar crystals hasn't been tested.", "Spin–orbit coupling is left out, which can move the gradients at and beside Os, Sb and Te. In our tests it moved some heavy elements' by next to nothing, and Bi's in Bi₂Se₃ by over half."], "caution": "The crystal's structure or ground state is in some doubt; see the notes after the results.", "values": {"sites": {"Sb": {"isomer_shift_mm_per_s": 0.25, "quadrupole_coupling_mm_per_s": -13.81, "Vzz_1e21_V_per_m2": 31.5, "asymmetry": 0.25, "Vzz_axis": "towards a neighbouring Te"}}}, "structure": {"cell": {"a": 6.663, "b": 6.564, "c": 6.734, "beta": 113.63}, "sites": [["Os", "4e", 0.2238, 0.0009, 0.2051], ["Sb", "4e", 0.3598, 0.1391, 0.6154], ["Te", "4e", 0.1534, 0.6345, 0.318]], "relaxed_in": "r²SCAN", "starting_structure": "a calculated one from the Materials Project"}, "ground_state": {"method": "r²SCAN", "program": "dft", "energy_above_hull_meV_per_atom": 0, "magnetic_order": "none"}, "notes_on_the_results": {"notes": ["By Löwdin's projections, Sb's valence shell holds 1.68 s and 3.26 p electrons, of which the p orbital along the axis of Vzz holds 0.92 electrons, and the two across it 1.17 each on average. These counts move charge from anions to cations, so they compare only between sites with like neighbours, and to about 0.03 electron. In our tests such counts followed large changes of a gradient, but not always those of about 10%. In a few test crystals an s electron was worth about −19 mm/s of shift, and a p electron +1.", "The remaining notes are on the crystal's structure and ground state.", "Without spin–orbit coupling, a narrow gap in r²SCAN of a compound of Sb, Te, Hg or Tl can be too wide as well as too narrow."]}, "run_times": {"this_property": ["r²SCAN single point with electric field gradients (12 atoms, 150 k-points): 18 s on 4 vCPUs (AMD EPYC).", "r²SCAN single point (12 atoms, 150 k-points): 29 s on 4 vCPUs (AMD EPYC).", "Together these used 3.1 vCPU-minutes."]}}